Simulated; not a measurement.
{"formula": "MgSn2O3", "space_group": "Pnma", "property": "lattice thermal conductivity", "of": {"temperature_K": 300}, "method": {"name": "the phonons' Boltzmann equation with three-phonon, four-phonon and isotope scattering, and wave-like tunnelling between branches, on forces from r²SCAN", "program": "The DFT code, phono3py 4.13 and FourPhonon 1.3, with our own scripts for the force constants", "known_error": "In our test of r²SCAN near 300 K on 44 crystals that are bonded in three dimensions, it lay typically 13% above single crystals' measured values and 50% above polycrystals', and one in ten was off by a factor of 2."}, "notes": ["The crystal is taken as perfectly ordered, and any mixing of its elements on one kind of site, as in a solid solution, would usually lower the conductivity, and greatly if their masses differ widely.", "The conductivity is a mean over directions, for the perfect lattice as it is at 0 K, whether or not that survives to this temperature.", "The force constants were fitted to the forces in 58 randomly displaced supercells, with Born charges found by perturbation theory with r²SCAN.", "The strongest bonds set the cubic forces' share, which says little of a loosely held atom.", "The carriers' medians are weighted by the heat that each mode carries, and that of the free path needn't be the product of the other two. These medians follow whichever modes still carry the heat, so more scattering can raise them.", "The carriers' speed along a direction is only its part that way, and the figures that name no direction are of the mean.", "Branches are counted from the lowest at each wavevector.", "The phonons' mesh has 273 wavevectors, and a listed mode's share of the heat is that of all its equivalent wavevectors together. The modes nearest Γ also stand for the longer waves that the mesh misses, so their shares, and those of the lowest frequencies, depend on the mesh.", "Tunnelling between branches is in the conductivity, and is left out of the shares of the heat and of the medians.", "The grains' walls are taken to scatter every phonon. The values by axis within one grain have the bulk crystal's tunnelling.", "An element's sites are numbered in the order in which the structure lists them.", "Wavevectors q are in the reciprocal axes of the conventional cell.", "The values leave out spin–orbit coupling.", "The remaining notes are on the crystal's structure and ground state.", "The gap in r²SCAN is typically 20 to 30% too narrow, by our tests."], "values": {"conductivity_W_per_m_K": 4.0, "conductivity_by_axis_W_per_m_K": {"a": 2.8, "b": 6.3, "c": 2.9}, "isotopically_pure_conductivity_W_per_m_K": 4.1, "conductivity_in_100_nm_grains_W_per_m_K": 2.8, "conductivity_by_axis_within_one_100_nm_grain_W_per_m_K": {"a": 1.9, "b": 4.7, "c": 1.9}, "frequency_below_which_heat_is_carried_in_100_nm_grains_cm-1": {"50%": 67, "90%": 140}, "percent_of_heat_by_the_lowest_three_branches_in_100_nm_grains": 41, "lattice_thermal_diffusivity_mm2_per_s": 1.8, "isochoric_heat_capacity_MJ_per_m3_K": 2.18, "heat_carriers": {"median_free_path_nm": 24, "median_speed_km_per_s": 2.1, "median_lifetime_ps": 10, "percent_of_heat_capacity_that_carries_half_the_heat": 1.2}, "heat_carriers_along_the_best_direction": {"median_speed_km_per_s": 1.8, "median_lifetime_ps": 8.2, "percent_of_heat_capacity_that_carries_half_the_heat": 1.7}, "heat_carriers_along_the_worst_direction": {"median_speed_km_per_s": 1.6, "median_lifetime_ps": 16, "percent_of_heat_capacity_that_carries_half_the_heat": 0.31}, "frequency_below_which_heat_is_carried_cm-1": {"50%": 50, "90%": 122}, "percent_of_heat_by_frequency_cm-1": {"0 to 25": 21, "25 to 50": 28, "50 to 75": 21, "75 to 100": 14, "100 to 125": 6, "125 to 150": 3, "150 to 175": 1, "175 to 200": 0, "200 to 225": 0, "225 to 250": 1, "over 250": 5}, "percent_of_heat_by_branch": {"1": 16, "2": 23, "3": 15, "4": 7, "5": 8, "6": 3, "7 to 72": 28}, "modes_that_carry_the_most_heat": [{"branch": 2, "at": "q = (0, 1/13, 0)", "equivalent_wavevectors": 2, "frequency_cm-1": 24, "speed_km_per_s": 3.3, "lifetime_ps": 80, "percent_of_heat": 3.7}, {"branch": 2, "at": "q = (0, 0, 1/3)", "equivalent_wavevectors": 2, "frequency_cm-1": 23, "speed_km_per_s": 3.3, "lifetime_ps": 75, "percent_of_heat": 3.5}, {"branch": 2, "at": "q = (1/7, 0, 0)", "equivalent_wavevectors": 2, "frequency_cm-1": 21, "speed_km_per_s": 2.8, "lifetime_ps": 90, "percent_of_heat": 3.1}, {"branch": 3, "at": "q = (0, 1/13, 0)", "equivalent_wavevectors": 2, "frequency_cm-1": 32, "speed_km_per_s": 4.2, "lifetime_ps": 42, "percent_of_heat": 3.1}, {"branch": 2, "at": "q = (1/7, 0, 1/3)", "equivalent_wavevectors": 4, "frequency_cm-1": 31, "speed_km_per_s": 2.9, "lifetime_ps": 48, "percent_of_heat": 3.0}, {"branch": 1, "at": "q = (0, 1/13, 0)", "equivalent_wavevectors": 2, "frequency_cm-1": 20, "speed_km_per_s": 2.7, "lifetime_ps": 85, "percent_of_heat": 2.6}, {"branch": 1, "at": "q = (1/7, 0, 1/3)", "equivalent_wavevectors": 4, "frequency_cm-1": 21, "speed_km_per_s": 2.1, "lifetime_ps": 80, "percent_of_heat": 2.6}, {"branch": 5, "at": "q = (0, 1/13, 1/3)", "equivalent_wavevectors": 4, "frequency_cm-1": 50, "speed_km_per_s": 4.4, "lifetime_ps": 18, "percent_of_heat": 2.5}], "heat_capacity_weighted_anharmonic_linewidth_percent_of_frequency": 3.0, "cubic_forces_at_classical_thermal_displacements_percent_of_harmonic": 18, "four_phonon_percent_of_heat_carrying_phonons_scattering": 10, "tunnelling_percent_of_conductivity": 9}, "structure": {"cell": {"a": 6.298, "b": 3.62, "c": 16.485}, "sites": [["Mg", "4c", 0.2205, 0.25, 0.1681], ["Sn", "4c", 0.2677, 0.25, 0.5037], ["Sn", "4c", 0.3571, 0.25, 0.8326], ["O", "4c", 0.0409, 0.25, 0.2675], ["O", "4c", 0.088, 0.25, 0.0513], ["O", "4c", 0.1771, 0.25, 0.6346]], "relaxed_in": "r²SCAN", "starting_structure": "a calculated one from the Open Quantum Materials Database"}, "ground_state": {"method": "r²SCAN", "program": "dft", "energy_above_hull_meV_per_atom": 101, "magnetic_order": "none"}, "notes_on_the_results": {"notes": ["The conductivity would be 12% higher without four-phonon scattering, and 2% lower in the relaxation-time approximation.", "Our own correction for the longest sound waves, which phono3py's mesh samples poorly, gives 13% of the conductivity.", "Tunnelling isn't calculated again for the mean values without four-phonon scattering, with one isotope of each element and in grains, but is held at 0.36 W/(m K).", "By the fitted force constants, the lowest optical mode at Γ is 41 cm⁻¹, moving the atoms mostly along a, with 85% of its kinetic energy on Sn (65% on Sn1 and 20% on Sn2); and the lowest mode of the waves that double the cell, at q = (0, 0, 1/2), is 26 cm⁻¹, moving the atoms mostly along a, with 78% of its kinetic energy on Sn (41% on Sn1 and 37% on Sn2) and 14% on O. Under 40 cm⁻¹ the fit can be off by tens of cm⁻¹, and can hide a weak instability.", "A separate calculation of its harmonic spectrum, by frozen waves, found no imaginary mode at its own wavevectors."]}, "run_times": {"this_property": ["Drawing of randomly displaced supercells: 2 s on 4 vCPUs (Intel Xeon).", "r²SCAN single point, 62 runs: from 12 s (72 atoms, 5 k-points) to 76 s (120 atoms, 12 k-points) on 16 vCPUs (AMD EPYC), summing to 29 min.", "r²SCAN DFPT permittivity and Born charges with their ground state (24 atoms, 48 k-points, 108-point k-mesh for the density and further k-points of its own for the field's response): 3.6 min on 4 vCPUs (AMD EPYC 9R05).", "phono3py and FourPhonon, phonon Boltzmann transport with three-phonon scattering and randomly sampled four-phonon processes, after a fit of force constants to given forces (24 atoms, 273 three-phonon q-points): 5.3 min on 16 vCPUs (AMD EPYC).", "Together these used 9.4 vCPU-hours."]}}